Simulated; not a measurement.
{"formula": "Ti2RhIrAs2", "space_group": "Pm", "property": "electric field gradients and quadrupole couplings", "method": {"name": "r²SCAN", "program": "dft", "known_error": "These runs use's own PAW data, which differ from the ground state's."}, "notes": ["The gradients are for atoms at rest. Vzz is the tensor's principal value of largest size. A coupling is the size of eQVzz/h, for the isotope's tabulated quadrupole moment Q (Stone, IAEA, INDC(NDS)-0833, 2021). A site's number counts its element's sites in the structure's order.", "Spin–orbit coupling is left out, which can move the gradients at and beside Ir. In our tests it moved some heavy elements' by next to nothing, and Bi's in Bi₂Se₃ by over half.", "The remaining notes are on the crystal's structure and ground state.", "The gap in r²SCAN is typically 20 to 30% too narrow, by our tests."], "caution": "Some of these results are doubtful; see the notes after them.", "values": {"sites": {"Ti1": {"Vzz_1e21_V_per_m2": 0.048, "asymmetry": 0.24, "isotope": "49Ti", "quadrupole_coupling_size_MHz": 0.284, "highest_NQR_line_MHz": 0.061}, "Ti2": {"Vzz_1e21_V_per_m2": 0.73, "asymmetry": 0.94, "isotope": "49Ti", "quadrupole_coupling_size_MHz": 4.38, "highest_NQR_line_MHz": 0.848}, "Ti3": {"Vzz_1e21_V_per_m2": 0.72, "asymmetry": 0.0, "isotope": "49Ti", "quadrupole_coupling_size_MHz": 4.3, "highest_NQR_line_MHz": 0.922}, "Ti4": {"Vzz_1e21_V_per_m2": 0.7, "asymmetry": 0.02, "isotope": "49Ti", "quadrupole_coupling_size_MHz": 4.19, "highest_NQR_line_MHz": 0.897}, "Ti5": {"Vzz_1e21_V_per_m2": 0.76, "asymmetry": 0.94, "isotope": "49Ti", "quadrupole_coupling_size_MHz": 4.56, "highest_NQR_line_MHz": 0.883}, "Ti6": {"Vzz_1e21_V_per_m2": 0.66, "asymmetry": 0.01, "isotope": "49Ti", "quadrupole_coupling_size_MHz": 3.93, "highest_NQR_line_MHz": 0.843}, "Ti7": {"Vzz_1e21_V_per_m2": -0.71, "asymmetry": 0.02, "isotope": "49Ti", "quadrupole_coupling_size_MHz": 4.23, "highest_NQR_line_MHz": 0.906}, "Ti8": {"Vzz_1e21_V_per_m2": 0.76, "asymmetry": 0.94, "isotope": "49Ti", "quadrupole_coupling_size_MHz": 4.51, "highest_NQR_line_MHz": 0.876}, "Rh1": {"Vzz_1e21_V_per_m2": 0.191, "asymmetry": 0.63}, "Rh2": {"Vzz_1e21_V_per_m2": -0.48, "asymmetry": 0.41}, "Rh3": {"Vzz_1e21_V_per_m2": 0.19, "asymmetry": 0.1}, "Rh4": {"Vzz_1e21_V_per_m2": -0.4, "asymmetry": 0.43}, "Ir1": {"Vzz_1e21_V_per_m2": 0.49, "asymmetry": 0.31, "Vzz_axis": "along its bonds to As and Ti", "isotope": "191Ir", "quadrupole_coupling_size_MHz": 9.63, "highest_NQR_line_MHz": 4.9}, "Ir2": {"Vzz_1e21_V_per_m2": 0.39, "asymmetry": 0.83, "Vzz_axis": "at 24° to its shortest bond (to Ti)", "isotope": "191Ir", "quadrupole_coupling_size_MHz": 7.62, "highest_NQR_line_MHz": 4.22}, "Ir3": {"Vzz_1e21_V_per_m2": 0.52, "asymmetry": 0.61, "Vzz_axis": "at 33° to its shortest bond (to Ti)", "isotope": "191Ir", "quadrupole_coupling_size_MHz": 10.2, "highest_NQR_line_MHz": 5.43}, "Ir4": {"Vzz_1e21_V_per_m2": 0.63, "asymmetry": 0.28, "Vzz_axis": "along c (along its bonds to As and Ti)", "isotope": "191Ir", "quadrupole_coupling_size_MHz": 12.5, "highest_NQR_line_MHz": 6.32}, "As1": {"Vzz_1e21_V_per_m2": -2.15, "asymmetry": 0.05, "isotope": "75As", "quadrupole_coupling_size_MHz": 16.2, "highest_NQR_line_MHz": 8.08}, "As2": {"Vzz_1e21_V_per_m2": 2.25, "asymmetry": 0.01, "isotope": "75As", "quadrupole_coupling_size_MHz": 16.9, "highest_NQR_line_MHz": 8.46}, "As3": {"Vzz_1e21_V_per_m2": -2.44, "asymmetry": 0.92, "isotope": "75As", "quadrupole_coupling_size_MHz": 18.3, "highest_NQR_line_MHz": 10.4}, "As4": {"Vzz_1e21_V_per_m2": 2.27, "asymmetry": 0.98, "isotope": "75As", "quadrupole_coupling_size_MHz": 17.1, "highest_NQR_line_MHz": 9.82}, "As5": {"Vzz_1e21_V_per_m2": 2.39, "asymmetry": 0.08, "isotope": "75As", "quadrupole_coupling_size_MHz": 17.9, "highest_NQR_line_MHz": 8.98}, "As6": {"Vzz_1e21_V_per_m2": -2.39, "asymmetry": 0.91, "isotope": "75As", "quadrupole_coupling_size_MHz": 18.0, "highest_NQR_line_MHz": 10.2}, "As7": {"Vzz_1e21_V_per_m2": 0.124, "asymmetry": 0.68, "isotope": "75As", "quadrupole_coupling_size_MHz": 0.93, "highest_NQR_line_MHz": 0.499}, "As8": {"Vzz_1e21_V_per_m2": 2.39, "asymmetry": 0.01, "isotope": "75As", "quadrupole_coupling_size_MHz": 18.0, "highest_NQR_line_MHz": 8.99}}}, "structure": {"cell": {"a": 7.2, "b": 4.158, "c": 13.784, "beta": 100.03}, "sites": [["Ti", "1a", 0, 0, 0], ["Ti", "1a", 0.2481, 0, 0.7498], ["Ti", "1a", 0.4985, 0, 0.5006], ["Ti", "1a", 0.7496, 0, 0.2486], ["Ti", "1b", 0.0017, 0.5, 0.5008], ["Ti", "1b", 0.2491, 0.5, 0.2484], ["Ti", "1b", 0.4999, 0.5, 0.0008], ["Ti", "1b", 0.7517, 0.5, 0.751], ["Rh", "1a", 0.187, 0, 0.5628], ["Rh", "1a", 0.6875, 0, 0.0615], ["Rh", "1a", 0.9373, 0, 0.8132], ["Rh", "1b", 0.1865, 0.5, 0.0616], ["Ir", "1a", 0.4375, 0, 0.3124], ["Ir", "1b", 0.4377, 0.5, 0.813], ["Ir", "1b", 0.688, 0.5, 0.5627], ["Ir", "1b", 0.9373, 0.5, 0.3127], ["As", "1a", 0.1251, 0, 0.3755], ["As", "1a", 0.3745, 0, 0.1239], ["As", "1a", 0.6256, 0, 0.8752], ["As", "1a", 0.8759, 0, 0.6259], ["As", "1b", 0.1239, 0.5, 0.875], ["As", "1b", 0.374, 0.5, 0.625], ["As", "1b", 0.6247, 0.5, 0.375], ["As", "1b", 0.8744, 0.5, 0.1241]], "relaxed_in": "r²SCAN", "starting_structure": "a calculated one from the Open Quantum Materials Database"}, "ground_state": {"method": "r²SCAN", "program": "dft", "energy_above_hull_meV_per_atom": 0, "magnetic_order": "none"}, "notes_on_the_results": {"notes": ["By Löwdin's projections in the DFT code, Ir1's d orbitals hold 8.08 electrons, and dxy + dx²−y² − (dxz + dyz)/2 − dz² is 0.00, with z along the axis of Vzz; Ir3's d orbitals hold 8.07 electrons, and dxy + dx²−y² − (dxz + dyz)/2 − dz² is 0.00, with z along the axis of Vzz; Ir4's d orbitals hold 8.08 electrons, and dxy + dx²−y² − (dxz + dyz)/2 − dz² is 0.00, with z along the axis of Vzz. These counts move charge from anions to cations, so they compare only between sites with like neighbours, and to about 0.03 electron. A positive imbalance makes Vzz more positive, but uneven p orbitals, which aren't counted, often outweigh it.", "The gradient at Ir1, Ir2, Ir3 and Ir4 is less sure than the known error says.", "Where the asymmetry is near 1, Vzz's sign and axis say little."]}, "run_times": {"this_property": ["r²SCAN single point with electric field gradients (24 atoms, 96 k-points): 3.0 min on 4 vCPUs (Intel Xeon).", "r²SCAN single point (24 atoms, 96 k-points): 76 s on 16 vCPUs (AMD EPYC).", "Together these used 32 vCPU-minutes."]}}